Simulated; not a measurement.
{"material": "P-62m Pd₂Si(0001) on I4/mmm In(101)", "family": "joints between two conductors", "design": {"substrate": "In", "film": "Pd2Si", "fit": 1}, "method": "One abrupt interface between two stoichiometric slabs in vacuum, at 0 K, with the film strained to the substrate. Each crystal was relaxed beforehand in r²SCAN+rVV10 in VASP. The learned potential PET-MAD ranked its faces and endings, and with D3 chose the arrangement, and but for a ferromagnet set the film's thinning and inner displacements and each slab's far face, which DFT holds as they are. r²SCAN+rVV10 in our DFT code (PAW, 480 eV, dipole correction) relaxed up to 6 Å on each side of the interface, and the same atoms of each slab alone, for up to three pairs of endings. The values are those of the pair with the highest work of separation less what its two cuts cost in the potential.", "check_against_measurements": {"summary": "The works were compared with published values for 30 pairs. The 6 pairs of solid elements, whose values rest on estimated surface energies, were 0.27 J/m² off (root mean square), but the 24 of a metal on a carbide, nitride or boride, mostly measured as liquid drops and then raised by 28% (the median by which the solid metals' calculated surface energies exceed their liquids' measured surface tensions), were 1.3 J/m² too high on average, and their differences hardly beat predicting none (1.15 against 1.26 J/m²). The work functions of 41 faces, nearly all of elements, were 0.31 eV off, and 0.11 eV too low on average. Works between other compounds, and the distance, are unchecked. About a fifth of the library was added after this comparison: most of its magnets, ordered alloys and semimetals, every crystal of over 24 atoms, and those with Pr, Nd or a noble gas.", "properties": {"work of separation": {"bar": "missed, with an error in a change of 1.18 J/m², against a bar of 0.45 and 1.44 for predicting no change", "least_change_taken_as_resolved": "1.45 J/m²"}, "contact potential": {"bar": "missed, with an error in a change of 0.41 eV, against a bar of 0.30 and 0.82 for predicting no change", "least_change_taken_as_resolved": "0.45 eV"}}}, "warnings": ["Nothing tests whether the two crystals would react, or whether this interface could be grown. Other faces, endings or oxygen contents can give very different values."], "caution": "Some of these results are doubtful; see the notes after them.", "substrate": {"formula": "In", "space_group": "I4/mmm", "face": "(101)", "cells_in_the_ending": 1, "outer_planes_before_relaxing": "In, In at 2.7 Å", "bare_work_function_eV": 3.99}, "film": {"formula": "Pd2Si", "space_group": "P-62m", "face": "(0001)", "cells_in_the_ending": 1, "outer_planes_before_relaxing": "Pd₃Si, Pd₃Si₂ at 1.7 Å", "bare_work_function_eV": 4.68}, "fit": "1 cell of Pd₂Si(0001) on 4 of In(101), with [11-20] along [010], in 38.1 Å² and 56 atoms; the film is strained by +2.9% and +2.3% in the plane and −4.9% along its normal", "values": {"work_of_separation_J_per_m2": 2.03, "shortest_distance_across_A": 2.67, "contact_potential_eV": 0.69}, "standard_errors": {}, "definitions": {"work_of_separation_J_per_m2": "The energy to part the interface into two relaxed slabs, with the film still strained.", "shortest_distance_across_A": "The shortest distance between an atom of the substrate and one of the film.", "contact_potential_eV": "The film's work function less the substrate's, on the bare faces that join."}, "search": ["the learned potential PET-MAD, with D3's dispersion, relaxed 32 placings of 2 pairs of endings, and has a work of separation of 2.23 J/m² for this one", "Pd₂Si ends, before relaxing and in one cell of its face, in Pd₃Si, Pd₃Si₂ at 1.7 Å"], "other_endings": ["in the same DFT with Pd₂Si ending in Pd₃Si₂, Pd₃Si at 1.7 Å, which ranks 0.12 J/m² behind: contact potential +0.52 eV and work of separation 1.90 J/m²"], "bonding": "shortest distance across 2.67 Å (Pd–In, the film's atom first); contacts within 1.17 times their covalent radii and 0.7 Å of both atoms' shortest: Pd–In 23.6 per nm² at 2.67–3.08 Å, Si–In 7.9 per nm² at 2.89–2.92 Å", "structure": {"cell_A": [[6.614, 0.0, 0.0], [3.307, 5.764, 0.0], [0.0, 0.0, 38.4]], "symbols": "In In In In In In In In In In In In In In In In In In In In Pd Pd Pd Si Si Pd Pd Pd Si Pd Pd Pd Si Si Pd Pd Pd Si Pd Pd Pd Si Si Pd Pd Pd Si Pd Pd Pd Si Si Pd Pd Pd Si", "substrate_atoms": 20, "positions_from_the_learned_potential_A": [[1.65, 1.05, 7.1], [3.31, 0.06, 9.8], [3.31, 1.97, 12.44], [1.67, 0.94, 15.02], [6.56, 0.27, 17.62], [3.31, 3.93, 7.1], [4.96, 2.95, 9.8], [4.96, 4.85, 12.44], [3.31, 3.88, 15.09], [2.16, 2.7, 17.65], [4.96, 1.05, 7.1], [6.61, 0.06, 9.8], [6.61, 1.97, 12.44], [4.89, 0.96, 15.13], [6.43, 5.32, 17.65], [6.61, 3.93, 7.1], [8.27, 2.95, 9.8], [8.27, 4.85, 12.44], [6.57, 3.72, 15.1], [5.06, 2.74, 18.14], [6.48, 4.67, 31.3], [5.99, 0.55, 31.3], [2.68, 3.03, 31.3], [5.05, 2.75, 31.01], [1.74, 0.83, 31.01], [4.28, 4.67, 29.66], [7.08, 2.46, 29.66], [3.78, 1.13, 29.66], [8.36, 4.67, 29.81], [6.6, 4.68, 28.03], [5.94, 0.45, 28.03], [2.62, 3.13, 28.03], [5.05, 2.75, 27.97], [1.74, 0.83, 27.96], [4.34, 4.66, 26.38], [7.04, 2.42, 26.38], [3.76, 1.18, 26.38], [8.36, 4.67, 26.38], [6.6, 4.67, 24.72], [5.94, 0.45, 24.72], [2.62, 3.13, 24.72], [5.05, 2.75, 24.72], [1.75, 0.83, 24.72], [4.34, 4.69, 23.07], [7.08, 2.4, 23.06], [3.73, 1.16, 23.07], [8.36, 4.67, 23.07], [6.59, 4.61, 21.42], [5.89, 0.48, 21.42], [2.69, 3.17, 21.42], [5.06, 2.75, 21.39], [1.74, 0.83, 21.48], [4.33, 4.86, 19.78], [7.23, 2.33, 19.8], [3.6, 1.07, 19.8], [8.36, 4.67, 19.73]], "relaxed_positions_A": [[1.65, 1.05, 7.1], [3.31, 0.06, 9.8], [3.31, 1.97, 12.44], [1.67, 0.95, 15.03], [6.55, 0.28, 17.63], [3.31, 3.93, 7.1], [4.96, 2.95, 9.8], [4.96, 4.85, 12.44], [3.35, 3.88, 15.1], [2.16, 2.72, 17.65], [4.96, 1.05, 7.1], [6.61, 0.06, 9.8], [6.61, 1.97, 12.44], [4.88, 0.96, 15.14], [6.41, 5.32, 17.66], [6.61, 3.93, 7.1], [8.27, 2.95, 9.8], [8.27, 4.85, 12.44], [6.61, 3.72, 15.1], [5.04, 2.75, 18.19], [6.47, 4.67, 31.34], [5.98, 0.55, 31.34], [2.67, 3.03, 31.34], [5.04, 2.75, 31.05], [1.74, 0.83, 31.04], [4.28, 4.67, 29.7], [7.08, 2.46, 29.7], [3.77, 1.13, 29.7], [8.35, 4.67, 29.85], [6.59, 4.68, 28.07], [5.93, 0.45, 28.07], [2.62, 3.13, 28.07], [5.05, 2.75, 28.01], [1.74, 0.83, 28.0], [4.34, 4.66, 26.42], [7.04, 2.42, 26.42], [3.75, 1.18, 26.42], [8.36, 4.67, 26.42], [6.59, 4.68, 24.76], [5.93, 0.45, 24.76], [2.62, 3.13, 24.76], [5.05, 2.75, 24.76], [1.74, 0.83, 24.76], [4.33, 4.71, 23.1], [7.08, 2.41, 23.1], [3.72, 1.14, 23.1], [8.36, 4.67, 23.1], [6.58, 4.61, 21.44], [5.88, 0.49, 21.44], [2.69, 3.16, 21.44], [5.05, 2.75, 21.44], [1.74, 0.83, 21.5], [4.31, 4.87, 19.79], [7.22, 2.34, 19.8], [3.6, 1.06, 19.81], [8.35, 4.67, 19.74]], "largest_force_eV_per_A": 0.021}, "notes_on_the_results": {"known_limit": "Where a line on other endings gives only their values, their warnings weren't printed. Such an ending may have a field, charge in its bands, next to no gap or rearranged atoms, as about half of those in a test of junctions did. "}, "run_times": ["structure search with the learned potential PET-MAD and D3 (56 atoms): 89 s on 16 vCPUs (AMD EPYC).", "r²SCAN+rVV10 relaxation of a slab in our DFT code, 5 runs (20 to 56 atoms): 25 to 184 s each on 16 vCPUs (AMD EPYC, Intel Xeon).", "r²SCAN+rVV10 single point of a slab in our DFT code, 5 runs (20 to 56 atoms): 18 to 177 s each on 16 vCPUs (AMD EPYC, Intel Xeon)."]}